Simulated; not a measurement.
{"formula": "Al3Ge", "space_group": "Pm-3m", "property": "Bader charges", "method": {"name": "r²SCAN, with Bader's analysis of the density", "program": "our DFT code", "known_error": "In our tests on over 100 crystals, our DFT code's and VASP's mean charges of an element differed by 0.01 e in the median, and by about 0.3 e at most, in perchlorates, where our DFT code's match a calculation with all the electrons."}, "notes": ["A Bader charge is not an oxidation state: in a salt it's usually smaller, and in an alloy it also counts how the atoms share the space.", "Our own script averages the atoms' charges, and gives any maximum of the density on a bond between two like atoms of a non-metal or metalloid to those atoms.", "Electrons between the atoms, as in an electride, count as an atom's unless the density has a maximum there."], "values": {"mean_charges_e": {"Al": 0.4, "Ge": -1.19}, "mean_basin_volumes_Å3": {"Al": 14.5, "Ge": 22.6}}, "structure": {"cell": {"a": 4.044}, "sites": [["Al", "3c", 0, 0.5, 0.5], ["Ge", "1a", 0, 0, 0]], "relaxed_in": "r²SCAN", "starting_structure": "a calculated one from the Alexandria database"}, "ground_state": {"method": "r²SCAN", "program": "our DFT code", "energy_above_hull_meV_per_atom": 170, "magnetic_order": "none"}, "notes_on_the_results": {"notes": ["The remaining notes are on the crystal's structure and ground state.", "Another structure of this formula, one from the Materials Project in space group I4/mmm, lies 5 meV per atom below the crystal."]}, "run_times": {"this_property": ["Our DFT code, r²SCAN single point with Bader charges (4 atoms, 3,456 k-points): 7 s on 4 vCPUs (AMD EPYC)."]}}